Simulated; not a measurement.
{"formula": "K2MnGeTe4", "space_group": "I-42m", "property": "refractive index and optical absorption", "method": {"name": "r²SCAN+rVV10 by independent particles, moved to HSE06's gap, without excitons, local fields, phonons or spin–orbit coupling", "program": "dft", "known_error": "We have no test on magnets, and in our tests on 54 other crystals with direct gaps over 1.2 eV, it missed the refractive index measured below the gap by 3% on average."}, "notes": ["In a magnet one shift for all transitions is crude, and those within an ion's own shell, which colour many such crystals, are missing. If p, d or f levels of Te form a band edge, spin–orbit coupling mixes them, which can brighten a weak or forbidden transition, though not one that parity forbids, and can shrink the spread between polarisations.", "Spin–orbit coupling, which is left out, narrows the band gap by an estimated 0.12 eV, and may move the onsets by as much.", "The onsets share the error of HSE06's gap. In our tests on eight chalcogenides of divalent manganese, HSE06 missed the measured gap by 0.3 eV on average, and was about 1 eV too narrow in the one oxide.", "The remaining notes are on the crystal's structure and ground state.", "Without a U, the gap in r²SCAN+rVV10 of a compound with moments on an open d shell can be several times too narrow.", "With spin–orbit coupling a gap in r²SCAN+rVV10 is usually too narrow, so it needn't be nearer the real one than the gap without.", "r²SCAN+rVV10 can choose the wrong magnetic order, or give one to a crystal that really has none."], "caution": "Some of these results are doubtful; see the notes after them.", "structure": {"cell": {"a": 8.522, "c": 7.056}, "sites": [["K", "4c", 0, 0.5, 0], ["Mn", "2a", 0, 0, 0], ["Ge", "2b", 0, 0, 0.5], ["Te", "8i", 0.1685, 0.1685, 0.2668]], "relaxed_in": "r²SCAN+rVV10", "starting_structure": "a calculated one from the Alexandria database"}, "values": {"refractive_index_at_long_wavelengths": 2.65, "electronic_permittivity": 7.03, "refractive_index_at_589_nm": 3.27, "refractive_index_at_589_nm_by_polarisation": {"across c": 3.06, "along c": 3.65}, "birefringence_at_long_wavelengths": 0.33, "birefringence_at_589_nm": 0.633, "abbe_number": null, "onset_of_direct_absorption_at_1_per_μm_eV": 1.7, "onset_above_band_gap_eV": 0.49, "onset_of_direct_absorption_at_10_per_μm_eV": 2.17, "direct_absorption_at_589_nm_per_μm": 6.5, "efficiency_of_an_ideal_solar_cell_0.5_μm_thick_by_direct_absorption_percent": 20.2}, "ground_state": {"method": "r²SCAN+rVV10", "program": "dft", "energy_above_hull_meV_per_atom": 0, "magnetic_order": "antiferromagnetic"}, "notes_on_the_results": {"notes": ["Every transition is moved up by 0.59 eV, which makes the least direct gap 1.42 eV, as in HSE06. The band gap in HSE06 is 1.21 eV, and without phonons nothing is absorbed between the two.", "The transition across r²SCAN+rVV10's least direct gap is weak: its Kane energy 2|p|²/m is 0.05 eV, as a mean over polarisations (0.08 across c and 0.00 along c). The first transition at that point whose mean Kane energy is 1 eV or more lies 2.21 eV higher.", "Some polarisation reaches 1 per μm at 1.65 eV, and at 1.77 eV all of them do, a spread of 0.12 eV. By axis, it is first reached at 1.67 eV across c and 1.75 eV along c.", "Up to 8 eV, the mean ε₂, smoothed by 0.1 eV, has peaks of 5.3 at 3.3 eV, 9.2 at 5.5 eV and 8.3 at 6.6 eV.", "Light of 589 nm lies above the direct gap, so the index there is the real part of a complex one, which we haven't tested and which can change fast with the wavelength. The mean index rises by 0.0062 from 656 to 486 nm, for an Abbe number of 365.6, which doesn't count, since the crystal absorbs at or near those wavelengths.", "Sunlight (AM1.5G) offers 39.3 mA/cm² above the band gap of 1.21 eV, of which a film 500 nm thick on a mirror, with no reflection at its front, absorbs 24.1 by direct transitions. With only the radiative loss of a perfect absorber with that gap, a film's efficiency would be 20.2%.", "The order of its spins splits polarisations that the given structure makes alike, so the spread of the onsets is unsure, and the birefringence may owe something to that order."]}, "run_times": {"this_property": ["HSE06 single point with band energies (16 atoms, 16 k-points, bands at 4 k-points, spin-polarised): 2.8 min on 16 vCPUs (Intel Xeon).", "PBEsol+U single point (16 atoms, 9 k-points, spin-polarised): 17 s on 4 vCPUs (Intel Xeon).", "HSE06 single point (16 atoms, 16 k-points, spin-polarised): 64 s on 16 vCPUs (Intel Xeon).", "r²SCAN+rVV10 single point with independent-particle optics (16 atoms, 108 k-points, 210 bands, k·p interpolation between the k-points, spin-polarised): 4.9 min on 16 vCPUs (Intel Xeon).", "r²SCAN+rVV10 single point with independent-particle optics (16 atoms, 108 k-points, 1 k-point for the optics, 37 empty bands, spin-polarised): 2.0 min on 16 vCPUs (Intel Xeon).", "Together these used 2.9 vCPU-hours."]}}